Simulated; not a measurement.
{"formula": "Ba6Rh2Pt", "space_group": "P-31m", "property": "magnetic moments under pressure", "method": {"name": "r²SCAN, from cells of slightly less and more volume with the shape and atoms relaxed, at 0 K", "program": "dft", "known_error": "In our tests of r²SCAN on three strongly magnetic metals, the net moment's fall with pressure was within 12% of the measured one in two of them, but three times too small in YFe₂, and in 29 crystals whose d ln m/d ln V was 1 or more, another meta-GGA found no magnetic order in half, and typically differed by a factor of two in the rest."}, "notes": ["The values leave out spin–orbit coupling.", "The remaining notes are on the crystal's structure and ground state.", "r²SCAN can give a metal moments that are too large, or that the real one lacks, and can choose the wrong order."], "caution": "The crystal's structure or ground state is in some doubt; see the notes after the results.", "values": {"log_moment_slope_with_log_volume": -0.27, "hydrostatic_bulk_modulus_GPa": 24.0}, "structure": {"cell": {"a": 7.649, "c": 7.313}, "sites": [["Ba", "6k", 0.3355, 0, 0.2359], ["Rh", "2c", "1/3", "2/3", 0], ["Pt", "1b", 0, 0, 0.5]], "relaxed_in": "r²SCAN", "starting_structure": "a calculated one from the Alexandria database"}, "ground_state": {"method": "r²SCAN", "program": "dft", "energy_above_hull_meV_per_atom": 41, "magnetic_order": "ferromagnetic", "kind_of_order_is_decided_in_this_method": false}, "notes_on_the_results": {"notes": ["With 2% less and more volume (steps of 0.02 in ln V), and the shape and atoms relaxed, in the same magnetic order, the pressure changes by +0.50 and −0.46 GPa, which is a bulk modulus of 24.0 GPa. Each 1% of volume changes a by 0.31% and c by 0.38%.", "The integral of the spin density's size, which is 0.10 μB per atom, changes by +0.50% when squeezed and by −0.59% when stretched, so d ln m/d ln V is −0.27. The net moment changes by +0.005 and −0.006 μB per formula unit.", "The remaining notes are on the crystal's structure and ground state.", "The magnetic order is undecided, since a rougher run with opposed spins, which are slight within the atomic spheres, ended near or below parallel spins and wasn't followed up."]}, "run_times": {"this_property": ["r²SCAN relaxation in a fixed cell, 5 runs (9 atoms, 7×7×7 k-mesh, spin-polarised): from 23 s (1 step) to 65 s (3 steps) on 16 vCPUs (Intel Xeon), summing to 3.6 min."]}}